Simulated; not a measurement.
{"formula": "FeHfSbO6", "space_group": "P4_2nm", "property": "surface energy and band edges", "of": {"face": "(1 1 0)", "termination": "3 O, with Fe2Hf2Sb2O6 at 1.31 Å beneath it as cut"}, "method": {"name": "r²SCAN+U (U = 2.5 eV on Fe) on a slab, with HSE06 for the band edges that are marked so", "program": "dft", "known_error": "Magnets with a gap are untested, and on ten faces of other crystals ionisation energies were on average 0.8 eV too low in r²SCAN and 0.4 eV off in HSE06, and up to 1.7 and 1.1 too low. No slab in those tests had a U."}, "notes": ["The slab was started in the crystal's magnetic order, and no other was tried at the face.", "The band edges are the crystal's own, and leave out the face's states in the gap.", "The moments are sizes, for each element's outermost atoms, however deep those lie. Each is within a sphere whose radius is about 0.4 of its atom's shortest bond, so a change in that bond at the face changes the value by that alone.", "The cut breaks 3.2 Fe–O (2.03 Å), 3.2 Hf–O (2.08 Å) and 3.2 Sb–O (1.99 Å) bonds per nm², for the two new faces together.", "With a U, the d or f electrons at a face may have several states, and no other was sought.", "The slab is bare and stoichiometric. A learned potential (PET-OMat) chose its cut and starting positions, from which r²SCAN+U relaxed it, with its middle held. A reconstruction may have been missed.", "The values leave out spin–orbit coupling.", "The remaining notes are on the crystal's structure and ground state.", "In our tests on oxides, the gap in r²SCAN with a U missed measured ones by 0.5 eV on average, and was about as often too wide as too narrow.", "r²SCAN+U can choose the wrong magnetic order, or give one to a crystal that really has none."], "caution": "Some of these results are doubtful; see the notes after them.", "values": {"surface_energy_J_per_m2": 1.22, "ionisation_energy_eV": 7.98, "electron_affinity_eV": 5.59, "ionisation_energy_hse06_eV": 8.81, "electron_affinity_hse06_eV": 5.39, "gap_at_face_eV": 1.48, "filled_surface_states_above_valence_top_eV": 0.68, "empty_surface_states_below_conduction_bottom_eV": 0.24, "tensile_surface_stress_averaged_over_directions_N_per_m": 0.7, "outer_atoms_move_out_from_slab_middle_A": {"O": 0.02}, "moment_within_spheres_of_topmost_atoms_μB": {"Fe": 3.86}, "their_moment_within_spheres_in_the_crystal_μB": {"Fe": 4.06}}, "structure": {"cell": {"a": 4.722, "c": 9.38}, "sites": [["Fe", "2a", 0, 0, 0], ["Hf", "2a", 0, 0, 0.3309], ["Sb", "2a", 0, 0, 0.6662], ["O", "4c", 0.1892, 0.1892, 0.8293], ["O", "4c", 0.1957, 0.1957, 0.5063], ["O", "4c", 0.2018, 0.2018, 0.1645]], "relaxed_in": "r²SCAN+U (U = 2.5 eV on Fe)", "starting_structure": "a guess, made by putting other elements into another crystal's structure, and relaxing or resizing it with learned potentials", "slab": {"atoms": 216, "thickness_A": 20.0, "surface_cell": {"a": 9.38, "b": 13.36, "gamma": 90.0}}}, "ground_state": {"method": "r²SCAN+U", "program": "dft", "energy_above_hull_meV_per_atom": 25, "magnetic_order": "antiferromagnetic"}, "notes_on_the_results": {"notes": ["The surface stress isn't converged with thickness: a thinner slab gives 1.4 N/m."]}, "run_times": {"this_property": ["The learned potential PET-OMat, first guess at the structure, which DFT may not use (36 atoms): 17 s on 4 vCPUs (AMD EPYC).", "The learned potential PET-OMat, screening and relaxations of candidate slabs, 5 runs: from 7 s (at most 96 atoms) to 8.6 min (at most 193 atoms, 9 faces) on 16 vCPUs (AMD EPYC), summing to 16 min.", "r²SCAN+U relaxation in a fixed cell, 5 runs (spin-polarised, cell with vacuum): from 2.9 min (72 atoms, 8 k-points, 6 steps) to 11 min (108 atoms, 4 k-points, 11 steps) on 16 vCPUs, summing to 33 min.", "r²SCAN+U relaxation in a fixed cell (180 atoms, 9 k-points, spin-polarised, cell with vacuum, 15 steps): 47 min on 32 vCPUs (Intel Xeon).", "r²SCAN+U single point, 15 runs (spin-polarised): from 23 s (36 atoms, 72 k-points) to 12 min (180 atoms, 6 k-points, cell with vacuum) on 16 vCPUs, summing to 58 min.", "r²SCAN+U single point (180 atoms, 36 k-points, spin-polarised, cell with vacuum): 25 min on 32 vCPUs (Intel Xeon).", "r²SCAN+U single point with band energies, 4 runs (spin-polarised): from 25 s (36 atoms, 45 k-points, bands at 1 k-point) to 71 min (216 atoms, 6 k-points, bands at 14 k-points, cell with vacuum) on 16 vCPUs (Intel Xeon), summing to 2.1 h.", "HSE06 single point with band energies (36 atoms, 45 k-points, bands at 1 k-point, spin-polarised): 2.2 min on 32 vCPUs (Intel Xeon).", "HSE06 single point, 3 runs (spin-polarised, cell with vacuum): from 3.7 min (72 atoms, 6 k-points) to 26 min (108 atoms, 4 k-points) on 16 vCPUs, summing to 47 min.", "r²SCAN+U single point, with its SCF unconverged, 2 runs (180 atoms, 6 k-points, spin-polarised, cell with vacuum): 2.4 to 4.0 h each on 32 vCPUs (Intel Xeon).", "r²SCAN+U single point, out of memory (180 atoms, 6 k-points, spin-polarised, cell with vacuum): 38 s on 32 vCPUs (Intel Xeon).", "Together these used 316 vCPU-hours.", "These runs were for 4 cuts of its faces together."]}}